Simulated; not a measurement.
{"formula": "Rb3Zr2P5S18", "space_group": "Cc", "property": "relaxed structure and formation energy", "method": {"name": "r²SCAN+rVV10", "program": "dft"}, "notes": ["The hull is built from a list of measured and predicted phases of these elements, in the same method. Most of those were relaxed by a learned potential and then loosely by DFT, which in a few left the potential's cell as it was.", "In our tests the cohesive energies of 22 transition metals missed by 0.4 eV per atom on average, and a compound carries its elements' errors in proportion.", "A label such as Rb1 counts that element's sites, in the structure's order.", "Our list of phases has no other structure of this formula, so none was compared.", "The gap in r²SCAN+rVV10 is typically 20 to 30% too narrow, by our tests."], "structure": {"cell": {"a": 9.371, "b": 9.674, "c": 33.649, "beta": 95.98}, "sites": [["Rb", "4a", 0, 0.1003, 0], ["Rb", "4a", 0.0302, 0.4215, 0.2056], ["Rb", "4a", 0.4466, 0.1067, 0.8887], ["Zr", "4a", 0.0959, 0.058, 0.7896], ["Zr", "4a", 0.4772, 0.2992, 0.0973], ["P", "4a", 0.0636, 0.2144, 0.8757], ["P", "4a", 0.0677, 0.1305, 0.6931], ["P", "4a", 0.1029, 0.2729, 0.5113], ["P", "4a", 0.1797, 0.4666, 0.0786], ["P", "4a", 0.2709, 0.2265, 0.3088], ["S", "4a", 0.0542, 0.2176, 0.3027], ["S", "4a", 0.0715, 0.0082, 0.8655], ["S", "4a", 0.1394, 0.2899, 0.9278], ["S", "4a", 0.1509, 0.2931, 0.8277], ["S", "4a", 0.1446, 0.5077, 0.0161], ["S", "4a", 0.163, 0.2215, 0.4589], ["S", "4a", 0.1802, 0.2382, 0.7386], ["S", "4a", 0.1867, 0.2595, 0.0848], ["S", "4a", 0.1869, 0.1031, 0.6463], ["S", "4a", 0.2061, 0.1711, 0.5587], ["S", "4a", 0.3247, 0.3925, 0.277], ["S", "4a", 0.3357, 0.2397, 0.371], ["S", "4a", 0.3507, 0.0434, 0.2903], ["S", "4a", 0.3761, 0.4535, 0.5978], ["S", "4a", 0.3906, 0.2639, 0.1697], ["S", "4a", 0.3947, 0.2479, 0.0216], ["S", "4a", 0.5209, 0.4481, 0.7192], ["S", "4a", 0.5183, 0.0367, 0.1089]], "relaxed_in": "r²SCAN+rVV10", "before_relaxation": {"source": "a measured one from the Crystallography Open Database", "space_group": "Cc", "cell": {"a": 9.248, "b": 9.86, "c": 33.622, "beta": 94.73}, "sites": [["Rb", "4a", 0, 0.093, 0], ["Rb", "4a", 0.0182, 0.4046, 0.2046], ["Rb", "4a", 0.4253, 0.1214, 0.8895], ["Zr", "4a", 0.0706, 0.0711, 0.7903], ["Zr", "4a", 0.4596, 0.2906, 0.0986], ["P", "4a", 0.0355, 0.2272, 0.8756], ["P", "4a", 0.0472, 0.1404, 0.6938], ["P", "4a", 0.0902, 0.2844, 0.513], ["P", "4a", 0.1619, 0.4604, 0.08], ["P", "4a", 0.247, 0.2084, 0.3093], ["S", "4a", 0.0276, 0.1976, 0.3035], ["S", "4a", 0.0406, 0.0252, 0.8662], ["S", "4a", 0.1111, 0.301, 0.9274], ["S", "4a", 0.1282, 0.3011, 0.8271], ["S", "4a", 0.1312, 0.4999, 0.0177], ["S", "4a", 0.153, 0.2357, 0.4608], ["S", "4a", 0.1599, 0.245, 0.7389], ["S", "4a", 0.1664, 0.2571, 0.0872], ["S", "4a", 0.1678, 0.1114, 0.6467], ["S", "4a", 0.1932, 0.1837, 0.56], ["S", "4a", 0.299, 0.3734, 0.278], ["S", "4a", 0.3074, 0.2209, 0.3712], ["S", "4a", 0.3291, 0.0287, 0.2907], ["S", "4a", 0.3623, 0.4643, 0.5982], ["S", "4a", 0.3694, 0.2556, 0.1706], ["S", "4a", 0.3802, 0.2408, 0.0231], ["S", "4a", 0.4955, 0.463, 0.7205], ["S", "4a", 0.499, 0.0331, 0.1104]]}}, "values": {"formation_energy_eV_per_atom": -0.922, "energy_above_hull_meV_per_atom": 0, "cohesive_energy_eV_per_atom": 4.05, "band_gap_eV": 2.21, "gap_is_direct": true, "least_direct_gap_eV": 2.21, "density_g_per_cm3": 2.56, "volume_Å3_per_atom": 27.09, "magnetic_order": "none", "dimensions_of_bonding": 3, "is_polar": true, "nearest_neighbours_Å": {"P–S": 1.96, "Zr–S": 2.57, "Rb–S": 3.39}, "neighbours": {"Rb1": "9 S at 3.41 to 3.96 Å [2 more S at 4.18 Å]", "Rb2": "10 S at 3.43 to 4.00 Å [2 more S at 4.73 to 4.74 Å]", "Rb3": "11 S at 3.39 to 4.23 Å [1 more S at 4.59 Å]", "Zr1 and Zr2": "7 S at 2.57 to 2.74 Å [distorted ZrS₇ pentagonal bipyramid]", "P1, P2, P3, P4 and P5": "4 S at 1.96 to 2.17 Å", "S1, S7, S13, S15 and S16": "1 P at 2.02 to 2.05 Å, 1 Zr at 2.58 to 2.74 Å (P–S–Zr 84 to 90°) and 2 Rb at 3.59 to 4.00 Å", "S2, S4, S8, S9, S10, S11, S14, S17 and S18": "1 P at 2.01 to 2.04 Å, 1 Zr at 2.57 to 2.74 Å (P–S–Zr 84 to 111°) and 1 Rb at 3.43 to 3.74 Å", "S3 and S6": "1 P at 1.96 to 1.97 Å and 3 Rb at 3.39 to 3.79 Å", "S5": "2 P at 2.13 and 2.16 Å (105° apart) and 1 Rb at 3.54 Å", "S12": "2 P at 2.12 and 2.17 Å (105° apart) and 2 Rb at 3.54 and 4.04 Å"}, "shortest_distances_of_other_pairs_Å": {"Rb–P": 3.72}, "lowest_mixture_of_other_formulas": [{"formula": "Rb2P2S6", "space_group": "Immm", "share_of_atoms": 0.357, "formation_energy_eV_per_atom": -0.821, "structure_is_from": "the Materials Project"}, {"formula": "ZrP2S7", "space_group": "Fddd", "share_of_atoms": 0.357, "formation_energy_eV_per_atom": -0.744, "structure_is_from": "the Materials Project"}, {"formula": "RbZrPS5", "space_group": "C2/m", "share_of_atoms": 0.286, "formation_energy_eV_per_atom": -1.2, "structure_is_by_analogy": true}], "energy_above_that_mixture_meV_per_atom": -20}, "measured": ["Measured at an unlisted temperature: a = 9.248 Å, b = 9.860 Å, c = 33.622 Å and β = 94.73° (Gutzmann et al., Solid State Sciences 6, 205, 2004; COD 1534844). The relaxed volume is 0.7% smaller. In the measured cell, the relaxed fractional coordinates put every atom within 0.21 Å of its measured place.", "Measured: volume 27.28 Å³/atom (diffraction)."], "notes_on_the_results": {"notes": ["DFT reaches this structure both by itself and after a learned potential has taken the relaxation's first steps. No distortion of lower symmetry was looked for, except any that an order of spins or orbitals brings, so the crystal may be unstable against one.", "Through its 7 S, each Zr shares edges with 3 P, and a corner with 1 P. Through their 4 S, P1 and P3 each share an edge with 1 Zr, and a corner with 1 P (P–S–P 105°). Through its 4 S, P2 shares edges with 2 Zr. Through their 4 S, P4 and P5 each share an edge with 1 Zr, and corners with 1 Zr and 1 P (P–S–P 105°). That count leaves out Rb.", "The formation energy is relative to bcc Rb, ω-Zr (lower in r²SCAN+rVV10 than its usual form), black P (measured enthalpies usually start from red P or else from white P, which lies higher) and orthorhombic S₈.", "The relaxed crystal is itself among the listed phases, one from the Materials Project, and the Materials Project or the COD lists a sample in its space group.", "No moments survive from a start with parallel spins.", "The band gap is direct, at the zone-boundary point k = (0.5, 0.5, −0.5). The valence bands are as high at the zone-boundary point k = (0, 1, 0), to within 0.01 eV. Here k is in the reciprocal axes of the conventional cell."], "on_the_method": {"known_error": "On compounds with a large volume per atom in our tests, it missed measured formation enthalpies by 0.06 eV per atom and volumes by 1.7% on average. Its competing phases and elements may have used any of our builds. Put on one zero, their energies agreed within 0.13 meV per atom in nine of ten, but about one magnetic run in fifty ended in another state."}}, "run_times": {"relaxation_and_ground_state": ["The learned potential PET-MAD, first guess at the structure, which DFT may not use (56 atoms): 20 s on 4 vCPUs (AMD EPYC).", "r²SCAN+rVV10 single point, 3 runs (56 atoms): from 24 s to 39 s (both of those: 15 k-points, spin-polarised) on 16 vCPUs (AMD EPYC), summing to 96 s.", "r²SCAN+rVV10 relaxation, 2 runs (56 atoms, 8 steps): 50 s (9 k-points) and 55 s (15 k-points) on 16 vCPUs (AMD EPYC).", "r²SCAN+rVV10 single point with band energies, 2 runs (56 atoms, 15 k-points): 52 s (bands at 26 k-points) and 69 s (bands at 27 k-points) on 16 vCPUs (AMD EPYC).", "Together these used 87 vCPU-minutes."]}}